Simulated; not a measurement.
{"formula": "Ta5Si3", "space_group": "I4/mcm", "property": "pair of antisites", "of": {"defect": "Si and Ta on each other's sites", "charge": 0}, "method": {"name": "r²SCAN supercell, relaxed in a fixed cell", "program": "dft", "known_error": "It wasn't checked against measurement; in seven tests a larger cell changed it by up to 0.34 eV, and may change it by more where the two atoms aren't neighbours or leave their sites."}, "notes": ["Two nearby atoms of unlike elements, from among Si and Ta, were exchanged in a supercell of 80 atoms that repeats every 11.9 Å, and all atoms were relaxed in the fixed cell.", "An element's sites are numbered in the order in which the structure lists them.", "The values leave out spin–orbit coupling."], "caution": "The crystal's structure or ground state is in some doubt; see the notes after the results.", "values": {"energy_to_exchange_two_nearby_atoms_eV": 4.45}, "structure": {"cell": {"a": 6.526, "c": 11.865}, "sites": [["Ta", "4c", 0, 0, 0], ["Ta", "16l", 0.1651, 0.6651, 0.1499], ["Si", "4a", 0, 0, 0.25], ["Si", "8h", 0.3703, 0.8703, 0]], "relaxed_in": "r²SCAN", "starting_structure": "a measured one from the Crystallography Open Database"}, "ground_state": {"method": "r²SCAN", "program": "dft", "energy_above_hull_meV_per_atom": 0, "magnetic_order": "none"}, "notes_on_the_results": {"notes": ["The cheapest pair is Si2–Ta2 (2.60 Å), whose exchange takes 4.45 eV.", "The mean distance to the atoms that were nearest to each site goes from 2.58 to 2.82 Å with Ta on Si2's site and from 2.69 to 2.69 Å with Si on Ta2's site. The distances that shorten by 0.4 Å or more, to under 3.6 Å, are 1 Si–Ta from 3.05 to 2.58 Å, 2 Si–Ta from 3.21 to 2.63 Å, 1 Ta–Ta from 4.17 to 3.31 Å, 2 Si–Ta from 3.62 to 3.15 Å, 2 Si–Ta from 3.92 to 3.23 Å and 1 Si–Si from 4.17 to 3.58 Å. Besides, 1 Si and 1 Ta move by 0.8 Å.", "A learned potential (PET-OMat) gave DFT its first guesses, and found no other low minimum by pushing the atoms around this pair, leaving aside any in which it goes back. Also relaxed: Si1–Ta2 (2.71 Å), 0.50 eV higher; Si2–Ta2 (2.63 Å), 0.92 eV higher; Si1–Ta1 (2.97 Å), 1.28 eV higher. A further pair was relaxed only with that potential, which puts Si2–Ta1 (2.56 Å) higher, though it can misrank them.", "The remaining notes are on the crystal's structure and ground state.", "Learned potentials relaxed some other structures of this formula and put them higher, and DFT didn't calculate them, so one may still be lower."]}, "run_times": {"this_property": ["The learned potential PET-OMat, relaxations of a supercell with an antisite pair (80 atoms, 5 defect positions): 32 s on 16 vCPUs (Intel Xeon).", "r²SCAN relaxation in a fixed cell, 5 runs (80 atoms, 3×3×3 k-mesh): from 3.3 min (5 steps) to 18 min (6 steps) on 16 vCPUs, summing to 53 min.", "r²SCAN single point, 10 runs: from 6 s (16 atoms, 540 k-points) to 20 min (80 atoms, 108 k-points) on 16 vCPUs, summing to 78 min.", "r²SCAN single point (16 atoms, 135 k-points): 5 s on 4 vCPUs (AMD EPYC).", "Together these used 35 vCPU-hours.", "Its runs, timed or not, include those on the perfect crystal."]}}